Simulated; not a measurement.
{"formula": "HfTi2O6", "space_group": "C2/m", "property": "band gap", "method": {"name": "HSE06, without phonons or spin–orbit coupling, but for the values that name the coupling", "program": "dft"}, "notes": ["The change that spin–orbit coupling makes to the gap is from HSE06 made self-consistent with it.", "Coordinates of k are in the reciprocal axes of the conventional cell."], "structure": {"cell": {"a": 9.82, "b": 3.623, "c": 6.628, "beta": 118.74}, "sites": [["Hf", "2a", 0, 0, 0], ["Ti", "4i", 0.1775, 0, 0.6224], ["O", "4i", 0.0216, 0, 0.704], ["O", "4i", 0.2775, 0, 0.3984], ["O", "4i", 0.3585, 0, 0.9076]], "relaxed_in": "r²SCAN", "starting_structure": "a calculated one from the Alexandria database"}, "values": {"band_gap_eV": 4.7, "gap_type": "indirect", "valence_top_at": "Γ", "conduction_bottom_at": "zone-boundary point k = (1, 0, −0.5)", "least_direct_gap_eV": 4.89, "least_direct_gap_at": "zone-boundary point k = (1, 0, −0.5)", "band_gap_with_spin_orbit_eV": 4.69, "least_direct_gap_with_spin_orbit_eV": 4.88}, "ground_state": {"method": "r²SCAN", "program": "dft", "energy_above_hull_meV_per_atom": 62, "band_gap_eV": 3.46, "band_gap_with_spin_orbit_eV": 3.45, "magnetic_order": "none"}, "notes_on_the_results": {"on_the_method": {"known_error": "In our tests on 35 oxides of early transition metals to which it gave over 4 eV, HSE06's gap was always wider than the measured one, mostly an edge of absorption, by 1.0 eV on average."}}, "run_times": {"this_property": ["HSE06 single point with band energies, 2 runs (9 atoms): 6 s (36 k-points, bands at 1 k-point) and 19 s (60 k-points, bands at 8 k-points) on 16 vCPUs (AMD EPYC).", "HSE06+SOC single point with band energies (9 atoms, 36 k-points, bands at 1 k-point): 37 s on 16 vCPUs (AMD EPYC).", "Together these used 17 vCPU-minutes."]}}